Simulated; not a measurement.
{"formula": "TaPd8", "space_group": "I4/mmm", "property": "plasma frequency and Fermi velocity", "method": {"name": "r²SCAN", "program": "The DFT code and BoltzTraP2 26.3.1", "known_error": "In our tests on 28 metals, its plasma frequencies missed the measured ones by 13% in the median and were mostly too high, most of all in the magnets Fe and FeSn, at 1.7 and 2.6 times the measured."}, "notes": ["BoltzTraP2 interpolated the bands from 357 irreducible k-points. The sums over the Fermi surface are at 300 K, without spin–orbit coupling. The plasma frequency is Drude's, unscreened. All electrons are taken to have one mean free path λ, which isn't calculated. Correlations that make electrons heavier are left out."], "structure": {"cell": {"a": 8.293, "c": 3.933}, "sites": [["Ta", "2a", 0, 0, 0], ["Pd", "8h", 0.3366, 0.3366, 0], ["Pd", "8i", 0.329, 0, 0]], "relaxed_in": "r²SCAN", "starting_structure": "a calculated one from the Open Quantum Materials Database"}, "values": {"plasma_frequency_eV": 5.08, "rms_fermi_velocity_1e5_m_per_s": 4.92, "resistivity_times_mean_free_path_1e-16_ohm_m2": 11.2, "lowest_plasma_frequency_eV": 4.78, "highest_plasma_frequency_eV": 5.22, "resistivity_times_mean_free_path_along_best_axis_1e-16_ohm_m2": 11.0, "resistivity_times_mean_free_path_along_worst_axis_1e-16_ohm_m2": 11.6}, "ground_state": {"method": "r²SCAN", "program": "dft", "energy_above_hull_meV_per_atom": 0, "magnetic_order": "none"}, "notes_on_the_results": {"notes": ["The plasma frequency is 5.22 eV in the ab plane and 4.78 along c, with a root mean square of 5.08.", "The resistivity times λ is 11.0 × 10⁻¹⁶ Ω m² in the ab plane and 11.6 along c, with a harmonic mean of 11.2."]}, "run_times": {"this_property": ["r²SCAN single point with band energies (9 atoms, 320 k-points, bands at 78 k-points): 17 s on 4 vCPUs (AMD EPYC).", "r²SCAN single point with band energies, 4 runs (9 atoms, 320 k-points): from 9 s (bands at 159 k-points) to 14 s (bands at 320 k-points) on 16 vCPUs (AMD EPYC), summing to 47 s.", "BoltzTraP2, band interpolation and Boltzmann transport, 3 runs (9 atoms, 6 bands): from 11 s (78 irreducible k-points) to 16 s (357 irreducible k-points) on 4 vCPUs (Intel Xeon), summing to 38 s.", "Together these used 16 vCPU-minutes."]}}